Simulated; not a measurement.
{"formula": "KTl2GaI4", "space_group": "P2/m", "property": "refractive index and optical absorption", "method": {"name": "r²SCAN+rVV10 by independent particles, moved to HSE06's gap, without excitons, local fields, phonons or spin–orbit coupling", "program": "dft", "known_error": "In our tests on 54 crystals with direct gaps over 1.2 eV, it missed the refractive index measured below the gap by 3% on average, while Abbe numbers were about a quarter too high, and absorption near the edge was often only half the measured."}, "notes": ["If p, d or f levels of Tl and I form a band edge, spin–orbit coupling mixes them, which can shrink the spread between polarisations.", "The onsets share the error of HSE06's gap. In our tests on ten halides of Tl or Pb, HSE06 without spin–orbit coupling missed the measured gap by 0.3 eV on average, either way.", "In our tests on five halides of Tl or Pb, HSE06's gap with the coupling was 0.4 to 1.0 eV narrower than the measured one.", "Coordinates of k are in the reciprocal axes of the conventional cell.", "The remaining notes are on the crystal's structure and ground state.", "Without spin–orbit coupling, the gap in r²SCAN+rVV10 of a halide of Tl or Pb is typically about 10% too narrow.", "With spin–orbit coupling a gap in r²SCAN+rVV10 is usually too narrow, so it needn't be nearer the real one than the gap without."], "caution": "Some of these results are doubtful; see the notes after them.", "values": {"refractive_index_at_long_wavelengths": 2.28, "electronic_permittivity": 5.21, "refractive_index_at_589_nm": 2.46, "refractive_index_at_589_nm_by_polarisation": {"at 9° from a": 2.45, "along b": 2.46, "nearly perpendicular to the ab plane": 2.48}, "birefringence_at_long_wavelengths": 0.02, "birefringence_at_589_nm": 0.023, "abbe_number": null, "onset_of_direct_absorption_at_1_per_μm_eV": 2.74, "onset_above_band_gap_eV": 0.2, "onset_of_direct_absorption_at_10_per_μm_eV": 3.39, "direct_absorption_at_589_nm_per_μm": 0, "efficiency_of_an_ideal_solar_cell_0.5_μm_thick_by_direct_absorption_percent": 8.4}, "structure": {"cell": {"a": 8.396, "b": 4.831, "c": 8.44, "beta": 109.22}, "sites": [["K", "1a", 0, 0, 0], ["Tl", "1f", 0, 0.5, 0.5], ["Tl", "1g", 0.5, 0, 0.5], ["Ga", "1e", 0.5, 0.5, 0], ["I", "2m", 0.262, 0, 0.7638], ["I", "2n", 0.2551, 0.5, 0.2415]], "relaxed_in": "r²SCAN+rVV10", "starting_structure": "a calculated one from the Alexandria database"}, "ground_state": {"method": "r²SCAN+rVV10", "program": "dft", "energy_above_hull_meV_per_atom": 66, "magnetic_order": "none"}, "notes_on_the_results": {"notes": ["Every transition is moved up by 0.35 eV, which makes the least direct gap 2.54 eV, as in HSE06. That is also its band gap.", "The transition across r²SCAN+rVV10's least direct gap, at the zone-boundary point k = (0.5, 0.5, −0.5), is allowed: its Kane energy 2|p|²/m is 1.14 eV, as a mean over polarisations.", "Some polarisation reaches 1 per μm at 2.63 eV, and at 2.85 eV all of them do, a spread of 0.23 eV. The first polarisation lies along b and the last at 19° from c, 90° apart.", "Up to 10 eV, the mean ε₂, smoothed by 0.1 eV, has a peak of 9.7 at 4.7 eV.", "The mean index rises by 0.1891 from 656 to 486 nm, for an Abbe number of 7.8, which doesn't count, since the crystal absorbs at or near those wavelengths.", "Sunlight (AM1.5G) offers 5.7 mA/cm² above the band gap of 2.54 eV, of which a film 500 nm thick on a mirror, with no reflection at its front, absorbs 4.1. With only the radiative loss of a perfect absorber with that gap, a film's efficiency would be 8.4%.", "Spin–orbit coupling, which is left out, narrows the least direct gap by 0.26 eV, and may move the onsets by as much."]}, "run_times": {"this_property": ["HSE06 single point with band energies (8 atoms, 45 k-points, bands at 3 k-points): 25 s on 16 vCPUs (Intel Xeon).", "r²SCAN+rVV10 single point with independent-particle optics (8 atoms, 54 k-points, 113 bands, k·p interpolation between the k-points): 1.7 min on 4 vCPUs (Intel Xeon).", "r²SCAN+rVV10 single point with independent-particle optics (8 atoms, 54 k-points, 1 k-point for the optics, 18 empty bands): 42 s on 4 vCPUs (Intel Xeon).", "Together these used 16 vCPU-minutes."]}}